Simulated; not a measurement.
{"formula": "Ca3InAl", "space_group": "Cmcm", "property": "electric field gradients and quadrupole couplings", "method": {"name": "r²SCAN", "program": "dft", "known_error": "In our tests on 74 crystals, 83 quadrupole couplings of various elements lay typically 10% from the measured ones, and within 25% four times in five, though small ones can be far off."}, "notes": ["The gradients are for atoms at rest. Vzz is the tensor's principal value of largest size. A coupling is the size of eQVzz/h, for the isotope's tabulated quadrupole moment Q (Stone, IAEA, INDC(NDS)-0833, 2021). A site's number counts its element's sites in the structure's order.", "Spin–orbit coupling is left out, which can move the gradients at and beside In. In our tests it moved some heavy elements' by next to nothing, and Bi's in Bi₂Se₃ by over half."], "caution": "Some of these results are doubtful; see the notes after them.", "structure": {"cell": {"a": 5.316, "b": 21.379, "c": 5.303}, "sites": [["Ca", "4c", 0, 0.0718, 0.25], ["Ca", "4c", 0, 0.2499, 0.25], ["Ca", "4c", 0, 0.4279, 0.25], ["In", "4c", 0, 0.6593, 0.25], ["Al", "4c", 0, 0.8412, 0.25]], "relaxed_in": "r²SCAN", "starting_structure": "a calculated one from the Alexandria database"}, "values": {"sites": {"Ca1": {"Vzz_1e21_V_per_m2": -0.1, "asymmetry": 0.61, "isotope": "43Ca", "quadrupole_coupling_size_MHz": 0.101, "highest_NQR_line_MHz": 0.021}, "Ca2": {"Vzz_1e21_V_per_m2": 0.06, "asymmetry": 0.18, "isotope": "43Ca", "quadrupole_coupling_size_MHz": 0.057, "highest_NQR_line_MHz": 0.012}, "Ca3": {"Vzz_1e21_V_per_m2": -0.08, "asymmetry": 0.43, "isotope": "43Ca", "quadrupole_coupling_size_MHz": 0.075, "highest_NQR_line_MHz": 0.016}, "In": {"Vzz_1e21_V_per_m2": -1.97, "asymmetry": 0.1, "isotope": "115In", "quadrupole_coupling_size_MHz": 36.8, "highest_NQR_line_MHz": 6.12}, "Al": {"Vzz_1e21_V_per_m2": -0.51, "asymmetry": 0.08, "Vzz_axis": "along b", "isotope": "27Al", "quadrupole_coupling_size_MHz": 1.82, "highest_NQR_line_MHz": 0.544}}}, "ground_state": {"method": "r²SCAN", "program": "dft", "energy_above_hull_meV_per_atom": 89, "magnetic_order": "none"}, "notes_on_the_results": {"notes": ["By Löwdin's projections, Al's p orbital along the axis of Vzz holds 0.90 electrons, and the two across it 0.76 each on average. These counts move charge from anions to cations, so they compare only between sites with like neighbours, and to about 0.03 electron. In our tests an imbalance of under 0.2 electron followed the gradient poorly.", "At Ca1, Ca2, Ca3 and In, a coarser mesh of k-points may change the gradient by up to a quarter, or by 0.04 × 10²¹ V/m² where it is small."]}, "run_times": {"this_property": ["r²SCAN single point with electric field gradients, 2 runs (10 atoms): 12 s (576 k-points) and 22 s (1,404 k-points) on 16 vCPUs (AMD EPYC).", "r²SCAN single point (10 atoms, 320 k-points): 28 s on 4 vCPUs (AMD EPYC).", "Together these used 11 vCPU-minutes."]}}